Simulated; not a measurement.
{"step": "SiH4* + Cl* → SiH3* + HCl*", "face": "hexagonal MoSi₂(10-11)", "about": "Part of a network of reactions for the thermal atomic layer deposition of MoSi2 on itself. The slab was cut from the crystal at rev-vdW-DF2's lattice (a = 4.612, c = 6.600 Å), and is 6.8 Å thick, with its lowest 45% of atoms held and Si outermost. In rev-vdW-DF2 it had the lowest surface energy, by only 0.7%, of 24 endings of 6 low-index faces that aren't polar, each in its smallest cell, at chemical potentials midway between those of the film's equilibria with its two neighbouring solids. In rev-vdW-DF2's tests of this slab with Cl, CO and an adatom, a finer k-mesh than the energies' moved an energy of adsorption by up to 0.02 eV (1.5%), a wider cell (where the site was the same) by 0.02 eV (1.3%), and more held layers by 0.03 eV (2.0%), where the percentages are of those energies' mean size. The solid MoSi2 of a cycle's reactions is the usual form, against which this one's static energy is +0.028 eV an atom in rev-vdW-DF2. The film is taken to be this form of the crystal, though it may grow in another, or be amorphous.", "method": "Plane-wave PAW DFT in our DFT code. rev-vdW-DF2 made the structures and vibrations, from starts that learned potentials proposed, and r²SCAN+rVV10, optB88-vdW and RPBE are single points on those structures. optB88-vdW is close kin to rev-vdW-DF2, so their agreement shows little, and RPBE has no dispersion, so it binds large fragments too weakly. A star marks what is adsorbed. Each fragment is alone in its cell on a clean face, where a film that grows is crowded and rough. Energies are electronic, with no zero-point energy unless they say so. The slab is Mo18Si42, with its lowest 27 atoms held, in a cell of 1.07 nm² by 25 Å, with a dipole correction. Its k-mesh is 2×2 shifted for structures and 3×3 for energies, which are extrapolated from a Gaussian smearing of 0.2 eV. Each energy had a search for lower electronic states. rev-vdW-DF2's also tested for a magnet, and the other methods have spin only where it found one. Wavenumbers are with the slab held still, so by the reduced mass the stretch of a bond to one of its atoms is too low, by up to about half where that atom is much the lighter. Reactants and products are each at their lowest found, and apart, from runs that aren't among those timed here. For a metal complex that any cycle doses, a whole silane, H2, O2, O3 and N2O, that is only among the forms in which it lands from the gas. Atoms count as bonded within 1.22 times the sum of their covalent radii plus 0.1 Å, and hollows of different stacking aren't told apart.", "search": "The learned potential PET-MAD began 36 scans and 80 guesses with the bonds half made, and refined the lowest. Another learned potential climbed from 32 copies of the lowest tops. DFT tried 2 of the lowest paths, and a lower one may exist. Moves between sites and conformers are taken to be faster than the step. One calculator jumped between all these structures, which is the likely cause of any warning on its trajectory's energy.", "known_errors": ["Against 15 barriers of small molecules on Ru, Rh, Ir and NiAl, derived from measurements (three are those of functionals that match molecular beams, one of them RPBE), the mean absolute error was 0.41 eV (46% of the mean size) in rev-vdW-DF2, 0.50 (55%) in r²SCAN+rVV10, 0.35 (39%) in optB88-vdW and 0.16 (18%) in RPBE. On average rev-vdW-DF2 put the 7 from the gas 0.56 eV (77%) too low, the 5 splittings on the surface 0.29 eV (31%) too low and the 3 recombinations 0.28 eV (22%) too high. In rev-vdW-DF2, 29 differences between them of over 0.2 eV (0.87 on average) were 58% off, and 86% had the right sign. So rev-vdW-DF2 missed our pass mark (0.2 eV and 25%, with differences under 50% off and 85% right in sign). RPBE met it. Trends between faces are barely tested. No measured case had a halogen, a precursor or a large ligand, or was on Mo or a silicide.", "A random 162 steps were searched again on PET-MAD alone, about three times as hard and from another seed. In rev-vdW-DF2 its top was over 0.1 eV lower (about 14% of a typical barrier) in 24, and that much higher in 11. Only 10 of the lower ones were converged saddles that lead to the products, and those were at most 0.5 eV lower.", "As a test of the program alone, VASP made r²SCAN+rVV10 single points on the same structures for 1099 steps of smaller fragments without spin. Its barriers differed from our DFT code's by a mean 0.004 eV (0.6% of their mean size), and by at most 0.03."], "outcome": "The top is a saddle that was converged on DFT's forces, with a negative curvature along its mode. DFT relaxations from its two sides gave the structures before and after it. Those could stop at 0.05 eV/Å, so either may be a shelf and no true minimum.", "reaction_energy_eV": {"rev-vdW-DF2": 0.51, "r²SCAN+rVV10": 0.5, "optB88-vdW": 0.66, "RPBE": 0.47, "range": "0.19 eV, 36% of their mean size (0.16 eV without RPBE)", "signs": "agree"}, "in_rev-vdW-DF2": {"apart": {"SiH4*": "no bond to the slab", "Cl*": "Cl to 1 Mo and 1 Si", "HCl*": "no bond to the slab", "SiH3*": "Si to 1 Mo and 1 Si; H to 1 Mo"}, "along_the_path": {"before": {"eV_against_the_top_on_the_structures_mesh": -1.49, "parting_Si1–H4_Å": 1.49, "forming_H4–Cl6_Å": 3.4, "bonded": "Cl to 1 Si"}, "top": {"eV_against_the_top_on_the_structures_mesh": 0.0, "parting_Si1–H4_Å": 2.07, "forming_H4–Cl6_Å": 1.59, "bonded": "Si to 1 Si; H to 1 Si; Cl to 1 Si"}, "after": {"eV_against_the_top_on_the_structures_mesh": -0.97, "parting_Si1–H4_Å": 4.14, "forming_H4–Cl6_Å": 1.31, "bonded": "Si to 1 Si"}}, "at_the_top": {"bonds_to_the_slab_Å": {"Si1–Si(s)": [2.46], "H4–Si(s)": [1.86], "Cl6–Si(s)": [2.43]}, "own_bonds_Å": {"Si1–H2": 1.49, "Si1–H3": 1.49, "Si1–H5": 1.49, "H4–Cl6": 1.59}, "bader_charge_e": -0.21, "bader_charges_e": {"Si1": 2.1, "H2": -0.64, "H3": -0.64, "H4": 0.06, "H5": -0.63, "Cl6": -0.47}, "work_function_eV": {"clean": 5.07, "with_it": 4.81}, "largest_move_of_a_slab_atom_Å": 0.52, "wavenumbers_cm-1": "610i 51 70 72 140 157 227 272 378 460 574 731 824 887 913 2132 2157 2172", "structure_Å": "Si1 0.00 0.00 2.15; H2 0.82 0.52 3.28; H3 -0.42 -1.40 2.41; H4 1.85 -0.65 1.48; H5 -1.17 0.90 1.92; Cl6 2.97 -1.49 2.25; Si(s) 1.16 0.23 -0.01; Si(s) 3.55 -1.96 -0.06"}}, "notes": ["SiH4* is taken as it lands from the gas, with no full bond from its Si to the slab. A form with one may be much lower, and may be the one in which it lands on another face."], "run_times": ["a search for a fragment's poses with the learned potential PET-MAD (65 atoms): 149 s on 16 vCPUs (AMD EPYC).", "a search for a step's saddles with the learned potential PET-MAD (66 atoms): 2,112 s on 16 vCPUs (Intel Xeon).", "rev-vdW-DF2 search for a saddle and its ends in our DFT code, with the learned potential PET-MAD choosing the steps, 2 runs (66 atoms): 905 to 1,350 s each on 16 vCPUs (AMD EPYC, Intel Xeon).", "rev-vdW-DF2 relaxation of a slab in our DFT code (60 atoms): 35 s on 16 vCPUs (Intel Xeon).", "rev-vdW-DF2 single point on a slab in our DFT code, with a search for lower electronic states, 3 runs (60 to 66 atoms): 21 to 159 s each on 16 vCPUs (AMD EPYC, Intel Xeon).", "r²SCAN+rVV10 single point on a slab in our DFT code, with a search for lower electronic states, 2 runs (60 to 66 atoms): 74 to 94 s each on 16 vCPUs (AMD EPYC, Intel Xeon).", "optB88-vdW single point on a slab in our DFT code, with a search for lower electronic states, 2 runs (60 to 66 atoms): 26 to 38 s each on 16 vCPUs (AMD EPYC, Intel Xeon).", "RPBE single point on a slab in our DFT code, with a search for lower electronic states, 2 runs (60 to 66 atoms): 33 to 46 s each on 16 vCPUs (Intel Xeon).", "searches for saddles and their ends with a learned potential, and not DFT (66 atoms): 25 s on one shared H100.", "rev-vdW-DF2 force constants of an adsorbate by finite differences in our DFT code (66 atoms): 802 s on 16 vCPUs (Intel Xeon)."]}